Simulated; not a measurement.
{"formula": "HfCoSi2", "space_group": "Immm", "property": "electric field gradients and quadrupole couplings", "method": {"name": "r²SCAN", "program": "dft", "known_error": "In our tests on 74 crystals, 83 quadrupole couplings of various elements lay typically 10% from the measured ones, and within 25% four times in five, though small ones can be far off."}, "notes": ["The gradients are for atoms at rest. Vzz is the tensor's principal value of largest size. A coupling is the size of eQVzz/h, for the isotope's tabulated quadrupole moment Q (Stone, IAEA, INDC(NDS)-0833, 2021). A site's number counts its element's sites in the structure's order.", "Spin–orbit coupling is left out, which can move the gradients at and beside Hf. In our tests it moved some heavy elements' by next to nothing, and Bi's in Bi₂Se₃ by over half.", "The remaining notes are on the crystal's structure and ground state.", "r²SCAN puts the magnetic metals Cr, Fe and Co too low in energy beside many of their compounds, so one that has been made can seem unstable, most of all where that element is among its competing phases."], "values": {"sites": {"Hf1": {"Vzz_1e21_V_per_m2": 2.26, "asymmetry": 0.18, "isotope": "177Hf", "quadrupole_coupling_size_MHz": 184, "highest_NQR_line_MHz": 39.4}, "Hf2": {"Vzz_1e21_V_per_m2": 12.3, "asymmetry": 0.73, "isotope": "177Hf", "quadrupole_coupling_size_MHz": 1005, "highest_NQR_line_MHz": 203}, "Co1": {"Vzz_1e21_V_per_m2": 2.32, "asymmetry": 0.55, "Vzz_axis": "along c", "isotope": "59Co", "quadrupole_coupling_size_MHz": 23.6, "highest_NQR_line_MHz": 4.89}, "Co2": {"Vzz_1e21_V_per_m2": -2.85, "asymmetry": 0.48, "Vzz_axis": "at 35° to its shortest bond (to Si)", "isotope": "59Co", "quadrupole_coupling_size_MHz": 29.0, "highest_NQR_line_MHz": 6.05}, "Si1": {"Vzz_1e21_V_per_m2": 3.65, "asymmetry": 0.03}, "Si2": {"Vzz_1e21_V_per_m2": -4.79, "asymmetry": 0.36}, "Si3": {"Vzz_1e21_V_per_m2": 6.48, "asymmetry": 0.02}, "Si4": {"Vzz_1e21_V_per_m2": -3.68, "asymmetry": 0.51}, "Si5": {"Vzz_1e21_V_per_m2": -3.71, "asymmetry": 0.16}}}, "structure": {"cell": {"a": 5.083, "b": 7.644, "c": 16.913}, "sites": [["Hf", "4i", 0, 0, 0.1406], ["Hf", "8l", 0, 0.2594, 0.4047], ["Co", "4g", 0, 0.2559, 0], ["Co", "8k", 0.25, 0.25, 0.25], ["Si", "4e", 0.2577, 0, 0], ["Si", "4f", 0.2629, 0.5, 0], ["Si", "4i", 0, 0, 0.296], ["Si", "4j", 0.5, 0, 0.2148], ["Si", "8l", 0, 0.3488, 0.1389]], "relaxed_in": "r²SCAN", "starting_structure": "a guess, made by putting other elements into another crystal's structure, and relaxing or resizing it with learned potentials"}, "ground_state": {"method": "r²SCAN", "program": "dft", "energy_above_hull_meV_per_atom": 41, "magnetic_order": "none"}, "notes_on_the_results": {"notes": ["By Löwdin's projections, Co1's d orbitals hold 8.02 electrons, and dxy + dx²−y² − (dxz + dyz)/2 − dz² is +0.04, with z along the axis of Vzz; Co2's d orbitals hold 7.99 electrons, and dxy + dx²−y² − (dxz + dyz)/2 − dz² is −0.13, with z along the axis of Vzz. These counts move charge from anions to cations, so they compare only between sites with like neighbours, and to about 0.03 electron. A positive imbalance makes Vzz more positive, but uneven p orbitals, which aren't counted, often outweigh it.", "At Hf1, Hf2, Si1, Si2, Si3, Si4 and Si5, a coarser mesh of k-points may change the gradient by up to a quarter, or by 0.04 × 10²¹ V/m² where it is small."]}, "run_times": {"this_property": ["r²SCAN single point with electric field gradients, 2 runs (24 atoms): 39 s (320 k-points) and 76 s (648 k-points) on 16 vCPUs (Intel Xeon).", "r²SCAN single point (24 atoms, 320 k-points): 29 s on 16 vCPUs (AMD EPYC).", "Together these used 38 vCPU-minutes."]}}